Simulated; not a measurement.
{"formula": "SrCa3O4", "space_group": "Pm-3m", "property": "point defect", "of": {"defect": "O vacancy", "site": ["O", "3d", 0.5, 0, 0]}, "method": {"name": "DD-RSH-CAM supercell at one k-point, with the atoms held where r²SCAN left them after a search in PBEsol, and corrected for its size", "program": "VASP 6.6.1, with our DFT code for the band gap and the permittivities, and pydefect 0.10.1 for the correction", "known_error": "Seven anion vacancies' levels were 0.2 eV from measured ones on average."}, "notes": ["In our tests on nine oxides of Zn, Cd or main-group metals, DD-RSH-CAM's gap was always wider than the measured one, by 0.7 eV on average. So this gap may be too wide, and levels may lie nearer one edge or both than is given.", "The remaining notes are on the crystal's structure and ground state.", "The gap in r²SCAN is typically 20 to 30% too narrow, by our tests."], "caution": "Some of these results are doubtful; see the notes after them.", "values": {"host_band_gap_eV": 6.76, "stable_charges": [2, 1, 0], "further_charges_may_be_stable": true, "transition_levels": [{"charges": "+2/+1", "above_valence_band_eV": 3.15, "below_conduction_band_eV": 3.61}, {"charges": "+1/0", "above_valence_band_eV": 4.87, "below_conduction_band_eV": 1.9}]}, "structure": {"cell": {"a": 4.901}, "sites": [["Sr", "1a", 0, 0, 0], ["Ca", "3c", 0, 0.5, 0.5], ["O", "1b", 0.5, 0.5, 0.5], ["O", "3d", 0.5, 0, 0]], "relaxed_in": "r²SCAN", "starting_structure": "a calculated one from the Materials Project"}, "ground_state": {"method": "r²SCAN", "program": "our DFT code", "energy_above_hull_meV_per_atom": 45, "magnetic_order": "none"}, "notes_on_the_results": {"notes": ["Charges from +2 to 0 were calculated, in a supercell of 64 atoms whose images lie 9.8 Å apart. There, at one mean-value k-point, away from Γ, VASP relaxed six defect structures with PBEsol, and then, with r²SCAN, the best at each charge that the defect held. A relaxation stops, often at its first step in the second functional, once it is predicted to gain under 4 meV more in the first or 8 meV in the second, and that gain is counted. One that runs out of steps may have up to 50 meV left. The size correction (after Kumagai and Oba) uses a static permittivity of 18.2. Of two sites it is on the one that is lowest at a charge of +2, by 0.19 eV in PBEsol. Its other charges were started only there, and on another site its levels may differ.", "VASP then ran DD-RSH-CAM on three of the defect's structures and on the perfect cell, with the atoms held. Those are the states that were stable in r²SCAN or might become so, and the hybrid hasn't tested any other charge. The valence-band top is the perfect cell's highest level, moved by r²SCAN's step from its k-point to the true top, and the gap of 6.8 eV is DD-RSH-CAM's by our DFT code. DD-RSH-CAM's share of exact exchange falls from 100% at short range to 28% at long range, which is the inverse of the crystal's electronic permittivity, and is half way between at 0.3 Å.", "As the Fermi level rises through the gap, the defect's charge goes from +2 to +1, then 0. (+2/+1) lies 3.15 eV above the valence-band top and 3.61 eV below the conduction-band bottom. (+1/0) lies 4.87 eV above the valence-band top and 1.90 eV below the conduction-band bottom. No negative state was found to be stable in the gap.", "Counting from the valence-band top, the study from r²SCAN's energies, in HSE06's gap of 5.0 eV, has (+2/+1) at 2.10 eV; (+1/0) at 3.85 eV. That puts (+2/+1) 2.92 eV and (+1/0) 1.18 eV below HSE06's conduction-band bottom.", "At a charge of +2, its 2 nearest Sr (at first 2.45 Å away) move about 0.1 Å outwards, and its 4 nearest Ca (at first 2.45 Å away) move about 0.2 Å outwards. At a charge of +1, with one unpaired electron and 69% of the atoms' spin on two Sr and four Ca, its 2 nearest Sr (at first 2.45 Å away) move by under 0.05 Å on average, and its 4 nearest Ca (at first 2.45 Å away) move about 0.15 Å outwards. At a charge of 0, its 2 nearest Sr (at first 2.45 Å away) move by under 0.05 Å on average, and its 4 nearest Ca (at first 2.45 Å away) move about 0.05 Å outwards.", "No run was made at a negative charge, since the search stops where PBEsol shows no level of the defect's own for more electrons, so such a state isn't ruled out."]}, "run_times": {"this_property": ["Our DFT code, r²SCAN DFPT permittivity and Born charges with their ground state (8 atoms, 5×5×5 k-mesh, further k-points of its own for the field's response): 8 s on 4 vCPUs (AMD EPYC 9R45).", "Our DFT code, RPA@r²SCAN dielectric matrix at one q-point with its ground state (8 atoms, 4 k-points, 1,057 empty bands, 150 eV screening cutoff): 17 s on 16 vCPUs (AMD EPYC).", "Our DFT code, DD-RSH-CAM single point (8 atoms, 54 k-points): 15 s on 16 vCPUs (AMD EPYC).", "Our DFT code, r²SCAN single point (8 atoms, 5×5×5 k-mesh): 4 s on 4 vCPUs (Intel Xeon 6975P-C).", "Our DFT code, HSE06 single point (8 atoms, 54 k-points): 6 s on 16 vCPUs (Intel Xeon).", "Our DFT code, r²SCAN single point with band energies (8 atoms, 256 k-points, bands at 4 k-points): 6 s on 4 vCPUs (Intel Xeon 6975P-C).", "Our DFT code, r²SCAN DFPT Γ-point phonons, permittivity and Born charges with their ground state (8 atoms, 5×5×5 k-mesh, further k-points of its own for the field's response): 37 s on 4 vCPUs (Intel Xeon Platinum 8375C).", "pydefect, finite-size charge corrections, 8 runs: 3 s each on 4 vCPUs (AMD EPYC), summing to 24 s.", "Its runs, timed or not, include those on the perfect crystal, and the semilocal search for the defect's structures."]}}